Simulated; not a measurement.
{"formula": "Nb12ZnGa3", "space_group": "Pmmm", "property": "Bader charges", "method": {"name": "r²SCAN, with Bader's analysis of the density", "program": "our DFT code", "known_error": "In our tests on over 100 crystals, our DFT code's and VASP's mean charges of an element differed by 0.01 e in the median, and by about 0.3 e at most, in perchlorates, where our DFT code's match a calculation with all the electrons."}, "notes": ["A Bader charge is not an oxidation state: in a salt it's usually smaller, and in an alloy it also counts how the atoms share the space.", "Our own script averages the atoms' charges, and gives any maximum of the density on a bond between two like atoms of a non-metal or metalloid to those atoms.", "Electrons between the atoms, as in an electride, count as an atom's unless the density has a maximum there."], "structure": {"cell": {"a": 5.158, "b": 5.158, "c": 10.315}, "sites": [["Nb", "2i", 0.2521, 0, 0], ["Nb", "2j", 0.2488, 0, 0.5], ["Nb", "2r", 0, 0.5, 0.1235], ["Nb", "2r", 0, 0.5, 0.3739], ["Nb", "4v", 0.5, 0.2502, 0.2496], ["Zn", "1f", 0.5, 0.5, 0], ["Ga", "1h", 0.5, 0.5, 0.5], ["Ga", "2q", 0, 0, 0.2507]], "relaxed_in": "r²SCAN", "starting_structure": "a calculated one from the Alexandria database"}, "values": {"mean_charges_e": {"Nb": 0.29, "Zn": -0.75, "Ga": -0.89}, "mean_basin_volumes_Å3": {"Nb": 17.1, "Zn": 16.0, "Ga": 17.6}}, "ground_state": {"method": "r²SCAN", "program": "our DFT code", "energy_above_hull_meV_per_atom": 52, "magnetic_order": "none"}, "run_times": {"this_property": ["Our DFT code, r²SCAN single point with Bader charges (16 atoms, 320 k-points): 27 s on 16 vCPUs (AMD EPYC)."]}}